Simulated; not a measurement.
{"formula": "Rb2CaCeSe4", "space_group": "P2/m", "property": "refractive index and optical absorption", "method": {"name": "r²SCAN+rVV10 by independent particles, moved to HSE06's gap, without excitons, local fields, phonons or spin–orbit coupling", "program": "dft", "known_error": "In our tests on 54 crystals with direct gaps over 1.2 eV, it missed the refractive index measured below the gap by 3% on average, while Abbe numbers were about a quarter too high, and absorption near the edge was often only half the measured."}, "notes": ["The onsets share the error of HSE06's gap. In our three tests on gaps that end in an empty f level, HSE06 without spin–orbit coupling lay 0 to 1.1 eV above the measured optical gap.", "Coordinates of k are in the reciprocal axes of the conventional cell.", "The remaining notes are on the crystal's structure and ground state.", "r²SCAN leaves the 4f electron of trivalent Ce at the Fermi level, which can make an insulator a metal. A partly filled 4f shell has several states in r²SCAN, and a calculation can end in one that is up to 0.1 eV per atom above the lowest."], "caution": "Some of these results are doubtful; see the notes after them.", "structure": {"cell": {"a": 7.372, "b": 4.328, "c": 8.236, "beta": 107.53}, "sites": [["Rb", "1a", 0, 0, 0], ["Rb", "1e", 0.5, 0.5, 0], ["Ca", "1f", 0, 0.5, 0.5], ["Ce", "1g", 0.5, 0, 0.5], ["Se", "2m", 0.246, 0, 0.6976], ["Se", "2n", 0.2764, 0.5, 0.3022]], "relaxed_in": "r²SCAN+rVV10", "starting_structure": "a calculated one from the Alexandria database"}, "values": {"refractive_index_at_long_wavelengths": 2.27, "electronic_permittivity": 5.16, "refractive_index_at_589_nm": 2.61, "refractive_index_at_589_nm_by_polarisation": {"at 34° from c": 2.32, "along b": 2.74, "at 16° from a": 2.75}, "birefringence_at_long_wavelengths": 0.212, "birefringence_at_589_nm": 0.433, "abbe_number": null, "onset_of_direct_absorption_at_1_per_μm_eV": 2.17, "onset_above_band_gap_eV": 0.43, "onset_of_direct_absorption_at_10_per_μm_eV": 2.62, "direct_absorption_at_589_nm_per_μm": 0.29, "efficiency_of_an_ideal_solar_cell_0.5_μm_thick_by_direct_absorption_percent": 15.2}, "ground_state": {"method": "r²SCAN+rVV10", "program": "dft", "energy_above_hull_meV_per_atom": 11, "magnetic_order": "none"}, "notes_on_the_results": {"notes": ["Every transition is moved up by 1.03 eV, which makes the least direct gap 1.98 eV, as in HSE06. The band gap in HSE06 is 1.74 eV, and without phonons nothing is absorbed between the two.", "The transition across r²SCAN+rVV10's least direct gap, at the zone-boundary point k = (0.5, 0, −0.5), is forbidden or nearly so: its Kane energy 2|p|²/m is under 0.01 eV. The first transition at that point whose mean Kane energy is 1 eV or more lies 2.36 eV higher.", "Some polarisation reaches 1 per μm at 2.12 eV, and at 2.38 eV all of them do, a spread of 0.26 eV. The first polarisation lies along b and the last nearly perpendicular to the ab plane, 90° apart.", "Up to 9 eV, the mean ε₂, smoothed by 0.1 eV, has peaks of 4.3 at 2.8 eV, 4.1 at 5.2 eV and 6.3 at 7.5 eV.", "Light of 589 nm lies above the direct gap, so the index there is the real part of a complex one, which we haven't tested and which can change fast with the wavelength. The mean index rises by 0.3419 from 656 to 486 nm, for an Abbe number of 4.7, which doesn't count, since the crystal absorbs at or near those wavelengths.", "Sunlight (AM1.5G) offers 21.4 mA/cm² above the band gap of 1.74 eV, of which a film 500 nm thick on a mirror, with no reflection at its front, absorbs 11.6 by direct transitions. With only the radiative loss of a perfect absorber with that gap, a film's efficiency would be 15.2%. That is as uncertain as the absorption near the edge.", "The shift exceeds the gap that it corrects, so the strength of the absorption near the edge is uncertain. r²SCAN+rVV10 misplaces the f levels of Ce, so the transitions from or to them are unreliable.", "Spin–orbit coupling, which is left out, narrows the least direct gap by 0.18 eV, and may move the onsets by as much. The absorption at 589 nm could then be much stronger.", "The remaining notes are on the crystal's structure and ground state.", "At its size, the gap in r²SCAN+rVV10 is typically 20 to 40% too narrow, by our tests, and can be under half the real one.", "Its Ce comes out tetravalent, with no moment, which is doubtful in a compound without N, O, F or Cl: in our tests Ce was trivalent in all 30 such compounds that had a gap and a measured structure, though most of their formulas ask for that. So the real crystal, if it exists, may have moments on Ce, and then a narrower gap or none, whatever the method's usual error."]}, "run_times": {"this_property": ["HSE06 single point with band energies (8 atoms, 72 k-points, bands at 5 k-points): 1.8 min on 16 vCPUs (AMD EPYC).", "r²SCAN+rVV10 single point with independent-particle optics (8 atoms, 140 k-points, 70-point k-mesh for the optics, 113 bands, k·p interpolation between the k-points): 62 s on 4 vCPUs (AMD EPYC).", "r²SCAN+rVV10 single point with independent-particle optics (8 atoms, 140 k-points, 1 k-point for the optics, 31 empty bands): 42 s on 4 vCPUs (AMD EPYC).", "Together these used 35 vCPU-minutes."]}}